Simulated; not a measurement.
{"formula": "InP", "space_group": "F-43m", "property": "sound speeds, the Debye temperature, and rough estimates of the thermal conductivity", "method": {"name": "Christoffel's equation for sound, starting from the crystal as relaxed in PBE+D3", "program": "dft", "run_in": "PBE+D3", "by_quantity": ["Debye temperature, longitudinal speed of sound, transverse speed of sound: PBE+D3, from the elastic constants"], "in_general": "The elastic constants, from strained cells in the ground state's own method, give the speeds and the Debye temperature. Cahill's model gives the conductivity of a glass, and Slack's formula a rough one for the crystal, with no scattering calculated and the anharmonicity guessed from Poisson's ratio. In our test on 51 measured crystals, with r²SCAN's elastic constants, Slack's was typically off by a factor of 2.6, either way. The ground state's own program gives the stresses. Our own scripts fit the elastic constants to them, and apply the published formulas."}, "structure": {"cell": {"a": 5.893}, "sites": [["In", "4a", 0, 0, 0], ["P", "4c", 0.25, 0.25, 0.25]], "relaxed_in": "PBE+D3", "starting_structure": "a measured one from the Crystallography Open Database"}, "values": {"longitudinal_sound_speed_of_a_polycrystal_in_km/s": 4.75, "shear_sound_speed_of_a_polycrystal_in_km/s": 2.57, "Debye_mean_of_the_sound_speeds_in_km/s": 2.84, "highest_sound_speed_in_any_direction_in_km/s": 5.07, "lowest_sound_speed_in_any_direction_in_km/s": 2.05, "acoustic_impedance_of_a_polycrystal_in_MRayl": 22.5, "Debye_temperature_from_the_elastic_constants_in_K": 287, "least_lattice_thermal_conductivity_at_300_K_by_Cahill's_model_in_W/(m_K)": 0.59, "lattice_thermal_conductivity_at_300_K_by_Slack's_formula_in_W/(m_K)": 11.1}, "notes_on_the_results": {"notes": ["Sound, from the elastic constants by the DFT code's PBE+D3: in a polycrystal 4.75 km/s lengthwise and 2.57 in shear, from a bulk modulus of 65.1 GPa, a shear modulus of 31.3 GPa and a density of 4.73 g/cm³. Its acoustic impedance is 22.5 MRayl.", "The three waves' speeds in km/s are 4.40, 2.99 and 2.99 along a. Over all directions they range from 2.05 to 5.07.", "Debye temperature: 287 K, from a mean speed of 2.84 km/s, which is over the single crystal's directions and weights the slowest waves most.", "Cahill's model gives 0.59 W/(m K) at 300 K for the conductivity that its lattice would have as a glass, which is roughly the least that it could have.", "Slack's formula gives 11 W/(m K) at 300 K, for 2 atoms in the primitive cell and a Grüneisen parameter of 1.73, which is only guessed from Poisson's ratio, 0.29. No scattering of phonons was calculated."]}, "run_times": {"this_calculation": ["PBE+D3 relaxation in a fixed cell for the elastic constants, 2 runs (2 atoms, 1,024 k-points, 3 steps): 25 to 33 s each on 4 vCPUs (Intel Xeon)."]}}